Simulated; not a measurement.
{"formula": "Rh2VSn", "space_group": "I4/mmm", "property": "surface energy and work function", "of": {"face": "(1 0 1)", "termination": "half a plane of V, with Rh at 0.89 Å beneath it as cut"}, "method": {"name": "r²SCAN on a slab", "program": "dft"}, "notes": ["Those differ slightly, which adds to the error of any difference between the runs, and can by itself fail a check.", "The cut leaves half of one plane on each side, and a face that ends in a whole plane can have very different values.", "The cut breaks 23.5 Rh–V (2.73 Å), 11.7 Rh–Rh (2.91 Å), 11.7 Rh–Sn (2.73 Å) and 11.7 V–Sn (2.91 Å) bonds per nm², for the two new faces together.", "The slab is bare and stoichiometric. A learned potential (PET-OMat) chose its cut and starting positions, from which r²SCAN relaxed it.", "The values leave out spin–orbit coupling.", "The remaining notes are on the crystal's structure and ground state.", "r²SCAN can give a metal moments that are too large, or that the real one lacks, and can choose the wrong order."], "caution": "Some of these results are doubtful; see the notes after them.", "values": {"surface_energy_J_per_m2": null, "work_function_eV": null}, "structure": {"cell": {"a": 4.121, "c": 7.176}, "sites": [["Rh", "4d", 0, 0.5, 0.25], ["V", "2a", 0, 0, 0], ["Sn", "2b", 0, 0, 0.5]], "relaxed_in": "r²SCAN", "starting_structure": "a measured one from the Crystallography Open Database", "slab": {"atoms": 48, "thickness_A": 10.7, "surface_cell": {"a": 8.24, "b": 8.27, "gamma": 90.0}}}, "ground_state": {"method": "r²SCAN", "program": "dft", "energy_above_hull_meV_per_atom": 0, "magnetic_order": "antiferromagnetic"}, "notes_on_the_results": {"notes": ["The slab, or the cell that it's set against, may not have kept the crystal's state of spins and orbitals. So its figures are unreliable, and none is given as a value.", "The remaining notes are on the crystal's structure and ground state.", "Learned potentials relaxed some other structures of this formula and put them higher, and DFT didn't calculate them, so one may still be lower."], "on_the_method": {"known_error": "None applies, since it gives no value."}}, "run_times": {"this_property": ["The learned potential PET-OMat, first guess at the structure, which DFT may not use (16 atoms): 8 s on 4 vCPUs (AMD EPYC).", "The learned potential PET-OMat, screening and relaxations of candidate slabs, 3 runs (at most 96 atoms): from 30 s (1 face) to 2.1 min (9 faces) on 16 vCPUs, summing to 3.5 min.", "r²SCAN relaxation in a fixed cell, 4 runs (spin-polarised, cell with vacuum): from 1.8 min (32 atoms, 49 k-points, 5 steps) to 7.9 min (80 atoms, 14 k-points, 6 steps) on 16 vCPUs (AMD EPYC), summing to 21 min.", "r²SCAN single point, 8 runs (spin-polarised): from 34 s (16 atoms, 10×10×10 k-mesh) to 4.8 min (48 atoms, 49 k-points, cell with vacuum) on 16 vCPUs (AMD EPYC), summing to 26 min.", "r²SCAN relaxation in a fixed cell, with its SCF unconverged (32 atoms, 49 k-points, spin-polarised, cell with vacuum, 5 steps): 49 min on 16 vCPUs (AMD EPYC).", "r²SCAN relaxation in a fixed cell (32 atoms, 49 k-points, spin-polarised, cell with vacuum, 9 steps): 75 min on 32 vCPUs (AMD EPYC).", "Together these used 67 vCPU-hours.", "These runs were for 5 cuts of its faces together."]}}